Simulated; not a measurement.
{"formula": "PbO", "space_group": "P4/nmm", "property": "the electronic and static permittivities, Born charges and optical vibrations at Γ", "method": {"name": "the dielectric response, starting from the crystal as relaxed in r²SCAN0", "program": "our DFT code", "run_in": "r²SCAN0", "as_run": ["Our DFT code calculated the response to a field and the vibrations at Γ by perturbation theory in r²SCAN0, for the relaxed crystal."], "by_quantity": ["birefringence: r²SCAN0, of the electrons alone, at long wavelengths; in size", "refractive index: r²SCAN0, of the electrons alone, at long wavelengths"], "in_general": "Perturbation theory gives the electronic permittivity and, except in most magnets, the Born charges. Where it can't take the ground state's functional, another stands in. Harmonic vibrations give the ions' part. Against measurements, r²SCAN's electronic permittivity was typically 5% off (HSE06's 2%), at worst 31% high or 66% low, and the top frequency 3%. Across 120 crystals, r²SCAN's static permittivity was typically 4% off below 20, and 21% above. Our DFT code gives the electrons' response and force constants. A repeat uses VASP. Our own scripts take slopes where runs give only forces or Berry phases, impose symmetry and sum rules, find the modes, and apply Gonze and Lee's formulas."}, "notes": ["Our DFT code calculated the response to a field and the vibrations at Γ by perturbation theory in r²SCAN0, for the relaxed crystal."], "structure": {"origin_choice": 2, "cell": {"a": 3.942, "c": 5.445}, "sites": [["Pb", "2c", 0.25, 0.25, 0.2169], ["O", "2a", 0.75, 0.25, 0]], "relaxed_in": "r²SCAN0", "starting_structure": "a measured one from the Crystallography Open Database"}, "values": {"electronic_permittivity": 4.89, "static_permittivity": 13.6, "refractive_index": 2.21, "birefringence": 0.065, "lowest_optical_vibration_at_Γ_in_cm⁻¹": 85, "highest_vibration_at_Γ_without_the_longitudinal_shift_in_cm⁻¹": 439, "highest_vibration_at_Γ_with_the_longitudinal_shift_in_cm⁻¹": 524}, "notes_on_the_results": {"notes": ["Electronic permittivity ε∞, with the ions held: 4.98 in the plane of a and b and 4.70 along c, with a mean of 4.89. Well below the gap and above the vibrations, the mean gives a refractive index of 2.210, and the birefringence is 0.065, with the lower index for a field along c.", "Born charges in e, as means over directions: Pb +2.83 (principal values +2.21, +3.13 and +3.13), O −2.83 (principal values −3.13, −3.13 and −2.21).", "Static permittivity, with the ions free and the cell held: 17.0 in the plane of a and b and 6.69 along c, with a mean of 13.6. Of the 8.71 that the ions add to the mean, 8.05 comes from the vibration at 252 cm⁻¹ (kinetic energy 93% O). The polar vibrations' mean frequency, weighted by what each adds and taken over inverse squares, is 259 cm⁻¹.", "Optical vibrations at Γ, without the longitudinal shift, in cm⁻¹: 85 (×2), 158, 252* (×2), 359, 433 (×2), 439*. Those marked * are infrared-active. The lowest one's kinetic energy is 100% Pb, and the highest one's 93% O. With the field that a long polar wave brings, the highest frequency in any direction is 524 cm⁻¹."]}, "run_times": {"this_calculation": ["Our DFT code, r²SCAN0 DFPT Γ-point phonons with their ground state (4 atoms, 245 k-points): 1.7 min on 16 vCPUs (AMD EPYC).", "Our DFT code, r²SCAN0 single point (4 atoms, 64 k-points): 8 s on 16 vCPUs (Intel Xeon).", "Our DFT code, r²SCAN0 DFPT permittivity and Born charges with their ground state, 2 runs (4 atoms): 31 s (64 k-points) and 3.4 min (245 k-points) on 16 vCPUs.", "Together these used 93 vCPU-minutes."]}}